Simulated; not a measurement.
{"formula": "Ca3Al3N5", "space_group": "P-1", "property": "electronic permittivity and Born charges", "method": {"name": "HSE06 perturbation theory, with the ions held, on the structure from r²SCAN", "program": "dft", "known_error": "In our tests of HSE06 on 19 crystals without moments, the electronic permittivity was typically 2% from the measured one, and at worst 35% too low."}, "notes": ["Those differ slightly, which adds to the error of any difference between the runs, and can by itself fail a check.", "The indices and the reflectance, at normal incidence, hold well below the gap and above the vibrations, and the polarisability is by Clausius and Mossotti's relation. A single permittivity is a mean over directions, and the single index and the reflectance follow from the mean electronic permittivity. The principal indices are listed lowest first, and the birefringence is their spread.", "Tensors have x along a and y in the plane of a and b, and a Born tensor is that of the atom at its site's listed position, with a row for each direction of the field. An element's sites are numbered in the structure's order.", "The structure's stability wasn't tested in HSE06.", "The remaining notes are on the crystal's structure and ground state.", "The gap in r²SCAN is typically 20 to 30% too narrow, by our tests."], "caution": "Some of these results are doubtful; see the notes after them.", "values": {"electronic_permittivity": 4.57, "refractive_index": 2.14, "principal_refractive_indices": [2.12, 2.139, 2.152], "birefringence": 0.032, "reflectance_below_the_gap": 0.131, "electronic_polarisability_Å3_per_formula_unit": 18.8, "electronic_permittivity_tensor": [[4.6, 0.02, 0.02], [0.02, 4.5, 0.03], [0.02, 0.03, 4.59]], "born_charges_e": [{"site": "Ca1", "mean": 2.33, "tensor": [[2.39, 0.09, 0.03], [0.06, 2.16, 0.22], [0.08, 0.2, 2.44]]}, {"site": "Ca2", "mean": 2.34, "tensor": [[2.49, -0.02, 0.07], [-0.01, 2.32, -0.13], [0.05, -0.09, 2.2]]}, {"site": "Ca3", "mean": 2.32, "tensor": [[2.06, 0.05, -0.1], [0.16, 2.55, 0.14], [-0.12, 0.1, 2.33]]}, {"site": "Al1", "mean": 2.3, "tensor": [[2.58, -0.24, 0.18], [-0.31, 2.05, -0.18], [0.17, -0.17, 2.26]]}, {"site": "Al2", "mean": 2.37, "tensor": [[2.57, -0.03, 0.09], [-0.03, 2.13, -0.25], [0.02, -0.23, 2.4]]}, {"site": "Al3", "mean": 2.27, "tensor": [[2.1, 0.08, -0.2], [0.17, 2.5, 0.07], [-0.19, 0.05, 2.2]]}, {"site": "N1", "mean": -2.75, "tensor": [[-3.29, -0.23, 0.2], [-0.24, -2.37, 0.45], [0.17, 0.43, -2.6]]}, {"site": "N2", "mean": -2.8, "tensor": [[-2.75, -0.22, 0.08], [-0.26, -2.88, 0.33], [0.12, 0.41, -2.77]]}, {"site": "N3", "mean": -2.82, "tensor": [[-2.94, 0.01, -0.18], [-0.04, -2.9, -0.03], [-0.29, 0.03, -2.62]]}, {"site": "N4", "mean": -2.77, "tensor": [[-2.6, 0.3, -0.24], [0.24, -2.79, -0.16], [-0.07, -0.13, -2.91]]}, {"site": "N5", "mean": -2.77, "tensor": [[-2.61, 0.21, 0.07], [0.26, -2.77, -0.46], [0.05, -0.59, -2.94]]}]}, "structure": {"cell": {"a": 5.626, "b": 6.91, "c": 8.286, "alpha": 108.28, "beta": 104.55, "gamma": 95.87}, "sites": [["Ca", "2i", 0.163, 0.1416, 0.2009], ["Ca", "2i", 0.1664, 0.3619, 0.8833], ["Ca", "2i", 0.3107, 0.9234, 0.6066], ["Al", "2i", 0.2057, 0.4532, 0.571], ["Al", "2i", 0.3746, 0.6231, 0.2898], ["Al", "2i", 0.4062, 0.8143, 0.9693], ["N", "2i", 0.113, 0.563, 0.3859], ["N", "2i", 0.2472, 0.7237, 0.1097], ["N", "2i", 0.2628, 0.022, 0.8978], ["N", "2i", 0.3365, 0.2094, 0.517], ["N", "2i", 0.4646, 0.6037, 0.7852]], "relaxed_in": "r²SCAN", "starting_structure": "a calculated one from the Materials Project"}, "ground_state": {"method": "r²SCAN", "program": "dft", "energy_above_hull_meV_per_atom": 0, "magnetic_order": "none"}, "notes_on_the_results": {"notes": ["The field's k-mesh was a little too coarse. So HSE06's response is corrected by two thirds of the change that r²SCAN shows from that mesh to a converged one, since HSE06's electronic permittivity changed by about that share in our tests. Uncorrected, the mean electronic permittivity is 4.51."]}, "run_times": {"this_property": ["HSE06 single point (22 atoms, 12 k-points): 13 s on 16 vCPUs (AMD EPYC).", "HSE06 DFPT permittivity and Born charges with their ground state (22 atoms, 12 k-points): 3.5 min on 16 vCPUs (Intel Xeon 6975P-C).", "r²SCAN DFPT permittivity and Born charges with their ground state (22 atoms, 12 k-points): 82 s on 4 vCPUs (Intel Xeon 6975P-C).", "r²SCAN DFPT permittivity and Born charges with their ground state (22 atoms, 36 k-points, further k-points of its own for the field's response): 4.0 min on 4 vCPUs (AMD EPYC 7R43).", "Together these used 81 vCPU-minutes."]}}